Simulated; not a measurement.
{"formula": "C12H28N6NiS2", "space_group": "P-1", "property": "Bader charges", "method": {"name": "r²SCAN+rVV10, with Bader's analysis of the density", "program": "our DFT code", "known_error": "In our tests on over 100 crystals, our DFT code's and VASP's mean charges of an element differed by 0.01 e in the median, and by about 0.3 e at most, in perchlorates, where our DFT code's match a calculation with all the electrons."}, "notes": ["Sites are numbered by element in the order of the structure's list, and are given only where an element's atoms differ by 0.05 e or more.", "A Bader charge is not an oxidation state: in a salt it's usually smaller, and in an alloy it also counts how the atoms share the space.", "Our own script averages the atoms' charges, and gives any maximum of the density on a bond between two like atoms of a non-metal or metalloid to those atoms.", "The remaining notes are on the crystal's structure and ground state.", "Without a U, the gap in r²SCAN+rVV10 of a compound with moments on an open d shell can be several times too narrow.", "r²SCAN+rVV10 can choose the wrong magnetic order, or give one to a crystal that really has none."], "caution": "The crystal's structure or ground state is in some doubt; see the notes after the results.", "structure": {"cell": {"a": 6.819, "b": 7.492, "c": 9.441, "alpha": 105.22, "beta": 105.84, "gamma": 105.49}, "sites": [["N", "2i", 0.0377, 0.7273, 0.973], ["N", "2i", 0.1807, 0.1117, 0.2762], ["N", "2i", 0.2752, 0.1113, 0.9614], ["H", "2i", -0.0106, 0.8569, 0.3012], ["H", "2i", 0.0717, 0.8477, 0.6513], ["H", "2i", 0.0458, 0.5196, 0.4063], ["H", "2i", 0.1315, 0.502, 0.8527], ["H", "2i", 0.1063, 0.3683, 0.0346], ["H", "2i", 0.1544, 0.744, 0.0747], ["H", "2i", 0.1941, 0.2984, 0.4907], ["H", "2i", 0.2516, 0.7399, 0.8519], ["H", "2i", 0.2346, 1.0095, 0.4674], ["H", "2i", 0.2505, 0.8587, 0.2962], ["H", "2i", 0.2371, 0.5073, 0.3177], ["H", "2i", 0.4403, 0.3382, 0.2713], ["H", "2i", 0.4797, 0.1121, 0.2569], ["H", "2i", 0.5046, 0.2728, 0.4431], ["Ni", "1a", 0, 0, 0], ["C", "2i", 0.0985, 0.6342, 0.842], ["C", "2i", 0.079, 0.4201, 0.3159], ["C", "2i", 0.0925, 0.2446, 0.3642], ["C", "2i", 0.1612, 0.9484, 0.3377], ["C", "2i", 0.3695, 0.1985, 0.8983], ["C", "2i", 0.4151, 0.2161, 0.3147], ["S", "2i", 0.509, 0.6846, 0.1948]], "relaxed_in": "r²SCAN+rVV10", "starting_structure": "a measured one from the Crystallography Open Database"}, "values": {"mean_charges_e": {"N": -1.19, "H": 0.08, "Ni": 1.23, "C": 0.29, "S": 0.12}, "charges_of_unlike_sites_e": {"N1": -1.11, "N2": -1.05, "N3": -1.42, "H1": 0.04, "H2": 0.03, "H3": 0.01, "H4": 0.01, "H5": 0.39, "H6": 0.4, "H7": 0.01, "H8": 0.05, "H9": 0.03, "H10": 0.03, "H11": 0.0, "H12": 0.04, "H13": 0.04, "H14": 0.0, "C1": 0.34, "C2": 0.02, "C3": 0.31, "C4": 0.27, "C5": 0.52, "C6": 0.3}, "mean_basin_volumes_Å3": {"N": 12.5, "H": 6.0, "Ni": 9.6, "C": 8.6, "S": 29.4}}, "ground_state": {"method": "r²SCAN+rVV10", "program": "our DFT code", "energy_above_hull_meV_per_atom": 129, "magnetic_order": "ferromagnetic", "kind_of_order_is_decided_in_this_method": false}, "notes_on_the_results": {"notes": ["The remaining notes are on the crystal's structure and ground state.", "The crystal's relaxation moved far from the starting structure.", "Its volume ends 11% smaller and its cell's b ends 9% shorter than in the measured structure from which it began. The calculation leaves out thermal and zero-point expansion.", "The magnetic order is undecided, since the lowest states are too close to rank with confidence.", "The gap depends on the order: in r²SCAN+rVV10 and on the same k-points, another state, with opposed spins and no net moment, has a gap that is 0.08 eV wider."]}, "run_times": {"this_property": ["Our DFT code, r²SCAN+rVV10 single point with Bader charges (49 atoms, 96 k-points, spin-polarised): 57 s on 16 vCPUs (AMD EPYC)."]}}